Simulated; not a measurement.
{"formula": "MgIrSi", "space_group": "Pnma", "property": "Bader charges", "method": {"name": "r²SCAN, with Bader's analysis of the density", "program": "our DFT code", "known_error": "In our tests on over 100 crystals, our DFT code's and VASP's mean charges of an element differed by 0.01 e in the median, and by about 0.3 e at most, in perchlorates, where our DFT code's match a calculation with all the electrons."}, "notes": ["A Bader charge is not an oxidation state: in a salt it's usually smaller, and in an alloy it also counts how the atoms share the space.", "Our own script averages the atoms' charges, and gives any maximum of the density on a bond between two like atoms of a non-metal or metalloid to those atoms.", "Electrons between the atoms, as in an electride, count as an atom's unless the density has a maximum there.", "The values leave out spin–orbit coupling."], "structure": {"cell": {"a": 6.585, "b": 4.016, "c": 6.973}, "sites": [["Mg", "4c", 0.0116, 0.25, 0.1696], ["Ir", "4c", 0.1582, 0.25, 0.5488], ["Si", "4c", 0.297, 0.25, 0.8683]], "relaxed_in": "r²SCAN", "starting_structure": "a calculated one from the Open Quantum Materials Database"}, "values": {"mean_charges_e": {"Mg": 1.64, "Ir": -2.34, "Si": 0.7}, "mean_basin_volumes_Å3": {"Mg": 5.6, "Ir": 27.2, "Si": 13.3}}, "ground_state": {"method": "r²SCAN", "program": "our DFT code", "energy_above_hull_meV_per_atom": 0, "magnetic_order": "none"}, "run_times": {"this_property": ["Our DFT code, r²SCAN single point with Bader charges (12 atoms, 504 k-points): 13 s on 16 vCPUs (AMD EPYC)."]}}